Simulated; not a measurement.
{"formula": "Rb3NaAg2Sb2", "space_group": "Pm", "property": "Mössbauer parameters", "of": {"nucleus": "121Sb"}, "method": {"name": "r²SCAN+rVV10", "program": "dft", "known_error": "In our tests its isomer shifts missed 16 measured ones by 0.5 mm/s on average, and its quadrupole couplings missed 83 measured ones of various elements, three of them Sb's, by 10% in the median."}, "notes": ["The parameters are for atoms at rest. Velocities are for the γ ray of 37.13 keV. The coupling is eQVzz, for the ground level's tabulated quadrupole moment Q of −543 mb (Stone, IAEA, INDC(NDS)-0833, 2021). A site's number counts its element's sites in the structure's order.", "The isomer shift is against InSb, from the density at the nucleus by a straight line that is fitted to the measured shifts of 16 sites. In our tests that line put InSb itself at +0.47 mm/s, and not at zero. How well it ranks similar crystals hasn't been tested.", "Spin–orbit coupling is left out, which can move the gradients at and beside Sb. In our tests it moved some heavy elements' by next to nothing, and Bi's in Bi₂Se₃ by over half.", "The remaining notes are on the crystal's structure and ground state.", "The gap in r²SCAN+rVV10 is typically 20 to 30% too narrow, by our tests."], "values": {"sites": {"Sb1": {"isomer_shift_mm_per_s": 1.0, "quadrupole_coupling_mm_per_s": 5.89, "Vzz_1e21_V_per_m2": -13.4, "asymmetry": 0.06, "Vzz_axis": "at 87° to its shortest bond (to Ag)"}, "Sb2": {"isomer_shift_mm_per_s": 0.94, "quadrupole_coupling_mm_per_s": -3.65, "Vzz_1e21_V_per_m2": 8.34, "asymmetry": 0.23, "Vzz_axis": "at 41° to its shortest bond (to Ag)"}}, "mean_isomer_shift_mm_per_s": 0.97}, "structure": {"cell": {"a": 6.447, "b": 6.161, "c": 7.113, "beta": 103.3}, "sites": [["Rb", "1a", 0, 0, 0], ["Rb", "1a", 0.3707, 0, 0.6761], ["Rb", "1b", 0.1056, 0.5, 0.3576], ["Na", "1b", 0.7384, 0.5, 0.6705], ["Ag", "2c", 0.5543, 0.2447, 0.1935], ["Sb", "1a", 0.8134, 0, 0.4631], ["Sb", "1b", 0.3323, 0.5, 0.9114]], "relaxed_in": "r²SCAN+rVV10", "starting_structure": "a calculated one from the Open Quantum Materials Database"}, "ground_state": {"method": "r²SCAN+rVV10", "program": "dft", "energy_above_hull_meV_per_atom": 29, "magnetic_order": "none"}, "notes_on_the_results": {"notes": ["By Löwdin's projections, Sb1's valence shell holds 1.74 s and 4.54 p electrons, of which the p orbital along the axis of Vzz holds 1.64 electrons, and the two across it 1.45 each on average; Sb2's valence shell holds 1.74 s and 4.51 p electrons, of which the p orbital along the axis of Vzz holds 1.45 electrons, and the two across it 1.53 each on average. These counts move charge from anions to cations, so they compare only between sites with like neighbours, and to about 0.03 electron. In our tests an imbalance of under 0.2 electron followed the gradient poorly. In a few test crystals an s electron was worth about −19 mm/s of shift, and a p electron +1."]}, "run_times": {"this_property": ["r²SCAN+rVV10 single point with electric field gradients (8 atoms, 150 k-points): 34 s on 4 vCPUs (Intel Xeon).", "r²SCAN+rVV10 single point (8 atoms, 150 k-points): 54 s on 4 vCPUs (Intel Xeon).", "Together these used 5.9 vCPU-minutes."]}}